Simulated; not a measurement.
{"formula": "CrCoNiRh", "space_group": "Pmmm", "property": "relaxed structure and formation energy", "method": {"name": "r²SCAN", "program": "dft", "known_error": "On magnetic metals in our tests, it missed measured formation enthalpies by 0.08 eV per atom and volumes by 2% on average. Its competing phases and elements may have used any of our builds. Put on one zero, their energies agreed within 0.13 meV per atom in nine of ten, but about one magnetic run in fifty ended in another state."}, "notes": ["A learned potential took the relaxation's first steps, and DFT finished it. No distortion of lower symmetry was looked for, except any that an order of spins or orbitals brings, so the crystal may be unstable against one.", "The hull is built from a list of measured and predicted phases of these elements, in the same method. Most of those were relaxed by a learned potential and then loosely by DFT, which in a few left the potential's cell as it was.", "In our tests the cohesive energies of 22 transition metals missed by 0.4 eV per atom on average, and a compound carries its elements' errors in proportion.", "The states at the Fermi level are averaged over about 0.1 eV.", "Our list of phases has no other structure of this formula, so none was compared.", "r²SCAN puts the magnetic metals Cr, Fe and Co too low in energy beside many of their compounds, so one that has been made can seem unstable, most of all where that element is among its competing phases. In our tests, the formation energies of CoSb, Co₂P, Zr₂Co, HfCo₂, FeGe, FeSi and Cr₃Si lay about 0.1 to 0.2 eV per atom above measured ones, but those of Pt's alloys with Cr or Fe (CrPt₃, FePt, FePt₃ and Fe₃Pt) lay about as far below.", "r²SCAN can give a metal moments that are too large, or that the real one lacks, and can choose the wrong order."], "structure": {"cell": {"a": 3.698, "b": 3.614, "c": 3.631}, "sites": [["Cr", "1a", 0, 0, 0], ["Co", "1d", 0.5, 0, 0.5], ["Ni", "1g", 0, 0.5, 0.5], ["Rh", "1f", 0.5, 0.5, 0]], "relaxed_in": "r²SCAN", "before_relaxation": {"source": "a calculated one from the Alexandria database", "space_group": "Pmmm", "cell": {"a": 3.626, "b": 3.644, "c": 3.67}, "sites": [["Cr", "1a", 0, 0, 0], ["Co", "1d", 0.5, 0, 0.5], ["Ni", "1g", 0, 0.5, 0.5], ["Rh", "1f", 0.5, 0.5, 0]]}}, "values": {"formation_energy_eV_per_atom": -0.022, "energy_above_hull_meV_per_atom": 65, "cohesive_energy_eV_per_atom": 4.6, "band_gap_eV": 0.0, "states_at_fermi_level_per_eV_per_atom": 0.67, "unenhanced_sommerfeld_coefficient_mJ_per_K2_per_mol_of_atoms": 1.59, "density_g_per_cm3": 9.33, "volume_Å3_per_atom": 12.13, "magnetic_order": "ferrimagnetic", "kind_of_order_is_decided_in_this_method": true, "net_moment_μB_per_formula_unit": 0.25, "dimensions_of_bonding": 3, "is_polar": false, "nearest_neighbours_Å": {"Co–Rh": 2.56, "Cr–Ni": 2.56}, "neighbours": {"Cr": "4 Ni at 2.56 Å, 4 Rh at 2.59 Å and 4 Co at 2.59 Å [cuboctahedron]", "Co": "4 Rh at 2.56 Å, 4 Ni at 2.59 Å and 4 Cr at 2.59 Å [cuboctahedron]", "Ni": "4 Cr at 2.56 Å, 4 Co at 2.59 Å and 4 Rh at 2.59 Å [cuboctahedron]", "Rh": "4 Co at 2.56 Å, 4 Cr at 2.59 Å and 4 Ni at 2.59 Å [cuboctahedron]"}, "shortest_distances_of_other_pairs_Å": {"Cr–Cr": 3.61, "Co–Co": 3.61, "Ni–Ni": 3.61, "Rh–Rh": 3.61}, "lowest_mixture_of_other_formulas": [{"formula": "CoNi", "space_group": "Pmma", "share_of_atoms": 0.5, "formation_energy_eV_per_atom": -0.024, "structure_is_from": "our own calculations"}, {"formula": "CrRh", "space_group": "P4/mmm", "share_of_atoms": 0.5, "formation_energy_eV_per_atom": -0.15, "structure_is_by_analogy": true}], "energy_above_that_mixture_meV_per_atom": 65}, "notes_on_the_results": {"notes": ["The formation energy is relative to antiferromagnetic bcc Cr, ferromagnetic fcc Co (lower in r²SCAN than its usual form), ferromagnetic fcc Ni and fcc Rh."]}, "run_times": {"relaxation_and_ground_state": ["The learned potential PET-OMat, first guess at the structure, which DFT may not use (4 atoms): 9 s on 4 vCPUs (AMD EPYC).", "r²SCAN single point, 24 runs: from 8 s (4 atoms, 640 k-points, light settings) to 29 s (8 atoms, 392 k-points, spin-polarised, light settings) on 4 vCPUs (AMD EPYC), summing to 6.6 min.", "r²SCAN relaxation, 5 runs (4 atoms, spin-polarised): from 9 s (784 k-points, 5 steps) to 39 s (4,394 k-points, 7 steps) on 16 vCPUs (AMD EPYC), summing to 1.9 min.", "r²SCAN relaxation (4 atoms, 700 k-points, spin-polarised, 6 steps): 31 s on 4 vCPUs (AMD EPYC).", "r²SCAN single point with band energies (4 atoms, 4,312 k-points, bands at 667 k-points, spin-polarised): 24 s on 16 vCPUs (AMD EPYC).", "Together these used 65 vCPU-minutes."]}}